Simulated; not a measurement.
{"formula": "GeO2", "space_group": "I-4m2", "property": "relaxed structure and formation energy", "method": {"name": "r²SCAN", "program": "dft", "known_error": "On oxides and halides in our tests, it missed measured formation enthalpies by 0.07 eV per atom and volumes by 1% on average. Its competing phases and elements may have used one too. Put on one zero, their energies agreed within 0.13 meV per atom in nine of ten, but about one magnetic run in fifty ended in another state."}, "notes": ["A learned potential took the relaxation's first steps, and DFT finished it. No distortion of lower symmetry was looked for, except any that an order of spins or orbitals brings, so the crystal may be unstable against one.", "The hull is built from a list of measured and predicted phases of these elements, in the same method. Most of those were relaxed by a learned potential and then loosely by DFT, which in a few left the potential's cell as it was.", "A label such as O1 counts that element's sites, in the structure's order.", "The formation energy is relative to diamond Ge and O₂ molecules.", "The gap in r²SCAN is typically 20 to 30% too narrow, by our tests."], "structure": {"cell": {"a": 9.017, "c": 5.05}, "sites": [["Ge", "8g", 0.175, 0.175, 0], ["O", "8h", 0.1937, 0.6937, 0.25], ["O", "8i", 0.1967, 0, 0.1439]], "relaxed_in": "r²SCAN", "before_relaxation": {"source": "a calculated one from the Alexandria database", "space_group": "I-4", "cell": {"a": 9.112, "c": 5.122}, "sites": [["Ge", "8g", 0.1748, 0.1755, 0.0036], ["O", "8g", 0.0014, 0.8023, 0.1436], ["O", "8g", 0.1912, 0.6962, 0.7421]]}}, "values": {"formation_energy_eV_per_atom": -1.732, "energy_above_hull_meV_per_atom": 86, "cohesive_energy_eV_per_atom": 4.92, "band_gap_eV": 4.51, "gap_is_direct": true, "least_direct_gap_eV": 4.51, "density_g_per_cm3": 3.38, "volume_Å3_per_atom": 17.11, "magnetic_order": "none", "dimensions_of_bonding": 3, "is_polar": false, "nearest_neighbours_Å": {"Ge–O": 1.74}, "neighbours": {"Ge": "4 O (2 at 1.74 and 2 at 1.75 Å) [GeO₄ tetrahedron]", "O1": "2 Ge at 1.74 Å (131° apart)", "O2": "2 Ge at 1.75 Å (129° apart)"}, "shortest_distances_of_other_pairs_Å": {"Ge–Ge": 3.16}, "lowest_mixture_of_other_formulas": [{"formula": "Ge7O16", "space_group": "P-43m", "share_of_atoms": 0.697, "formation_energy_eV_per_atom": -1.255, "structure_is_from": "the Materials Project"}, {"formula": "Ge2O3", "space_group": "R-3", "share_of_atoms": 0.303, "formation_energy_eV_per_atom": -1.557, "structure_is_from": "OQMD"}], "energy_above_that_mixture_meV_per_atom": -385}, "measured": ["Measured on GeO2 (rutile, P42/mnm): band gap 4.68 eV (10 K, optical absorption).", "Measured on GeO2 (rutile, P42/mnm): band gap 4.68 eV.", "Measured on GeO2 (rutile, P42/mnm): band gap 4.6 eV.", "Measured on GeO2 (tetragonal, P42/mnm): cohesive energy 4.9919 eV per atom (0 K).", "Measured on GeO2 (phase not stated): cohesive energy 5.01 eV per atom (heats of formation).", "Measured on GeO2 (amorphous): density 3.67 g/cm³.", "Measured on GeO2 (amorphous): density 3.64 g/cm³.", "Measured on GeO2 (argutite, P42/mnm): density 6.28 g/cm³ (from X-ray cell).", "Measured on GeO2 (phase not stated): formation enthalpy -551 kJ/mol (298 K).", "Measured on GeO2 (phase not stated): formation enthalpy -580 kJ/mol, or -2.004 eV/atom (298 K).", "Measured on GeO2 (amorphous): formation enthalpy -128.3 kcal/mol (298 K, glass).", "Measured on GeO2 (amorphous): optical gap 5.6 eV (absorption edge, fused glass).", "Measured on GeO2 (rutile, P42/mnm): optical gap 5.35 eV (direct-allowed transition).", "Measured on GeO2 (P42/mnm): volume 9.22 Å³/atom (diffraction).", "Measured on GeO2 (P42/mnm): volume 9.26 Å³/atom (diffraction)."], "notes_on_the_results": {"notes": ["The crystal's relaxation began in space group I-4 with 12 atoms in the primitive cell, and ended within 0.03 Å of the higher symmetry of space group I-4m2.", "Through its 4 O, Ge shares corners with 4 Ge (Ge–O–Ge 129 to 131°).", "The crystal lies 86 meV per atom above another structure of this formula, one from the Materials Project in space group P4_2/mnm. That structure has a formation energy of −1.818 eV per atom and 9.3 Å³ per atom, and is listed with 6 atoms in its primitive cell. On its own mesh of k-points, that structure's gap is 2.5 eV in r²SCAN.", "No moments survive from a start with parallel spins.", "The band gap is direct, at Γ."]}, "run_times": {"relaxation_and_ground_state": ["The learned potential PET-MAD, first guess at the structure, which DFT may not use (12 atoms): 12 s on 4 vCPUs (Intel Xeon).", "r²SCAN single point (12 atoms, 45 k-points, spin-polarised): 11 s on 4 vCPUs (AMD EPYC).", "r²SCAN relaxation (12 atoms, 45 k-points, 8 steps): 26 s on 4 vCPUs (AMD EPYC).", "r²SCAN relaxation (12 atoms, 180 k-points, 2 steps): 9 s on 16 vCPUs (AMD EPYC).", "r²SCAN single point with band energies, 2 runs (12 atoms, 45 k-points): 9 s (bands at 3 k-points) and 14 s (bands at 42 k-points) on 4 vCPUs (AMD EPYC).", "Together these used 7.2 vCPU-minutes."]}}